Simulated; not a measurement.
{"film": "amorphous In–Ga–Zn oxide (In:Ga:Zn = 3:1:1)", "defect": "a proton", "series": "Protons in whole cells of amorphous In–Ga–Zn oxides, from film to film", "method": "Plane-wave PAW DFT in our DFT code, at the one k-point (¼, ¼, ¼) and at the film's own fixed lattice. r²SCAN found the structures, with the middle of a smooth cutoff at 330 eV in the searches and then at 540 eV. HSE06, DD-PBE0 and HISS are single points at those structures, at 510 eV. DD-PBE0 has 1/ε∞ = 0.26 of exact exchange, by the film's calculated ε∞, and HISS is a double range-separated hybrid. An even number of electrons was relaxed without spin, and then tested for a lower magnetic state in r²SCAN, but not in the hybrids. \"HSE06, relaxed\" has each structure converged again in HSE06. The search alone was at the k-point (½, ½, ½). A site is named by the metals about its O in the perfect film. The proton was relaxed from three starts on every O, and from more on the lower ones, with no anneal of the film. The hydride was relaxed in holes throughout the cell, and again about the lowest. A minimum or a hop wasn't kept if its atoms that move over 0.5 Å are 20 or more, and form a chain across the cell, and so join their own images. A glass can relax for good when it's disturbed. So at low or limiting minima the defect was undone and the film relaxed, and any gain of over 0.05 eV was added back there, and at each minimum that is nearer to that film than to the first. That test can miss a gain, so a low site may still owe some of its depth to one. It can also find a gain that a form hadn't taken, which puts that form too high. H⁻ was also searched at a few single sites of the same cell, at (¼, ¼, ¼) and with its hops. The lowest of those forms count too where, after tests for a chain and for a gain, they lie clearly under the others in r²SCAN or in a hybrid's single point. At −1, H was also searched throughout the cell as a hydroxyl beside two electrons that metals trap, mostly by drawing two metals together as the O between them made way. That search was at (¼, ¼, ¼), and passed over any form whose undoing left the glass itself lower. Each such form has its own correction for images. It had no hops, so how fast it arises is unknown. Hops between those minima were then tried in rounds, the likeliest to carry the flow first, by nudged elastic bands or from guessed saddles, and each saddle was converged and relaxed down both sides. It gets the lesser of their gains, and lies no lower than either. A converged elastic band also joins its own ends, at its top, and a low one that failed to was run longer, with twice the images. A band can step over a narrow saddle or a gain, or pass through a minimum or a hop that spans the cell, and so may join its ends too low. The search paired only minima whose O lie within 3.5 Å in the perfect film, and tried at most two hops between two O. But the film can shift two O together, so a last stage also allowed pairs whose O lie further apart, and any hop that was guessed to be low. It tried those that were likely to lower the way across, in up to six rounds. The long-range barrier is the top of the lowest way that was found from a site to its own periodic image, over the cell's lowest site, without the zero-point energy. The diffusivity D is that of one defect in equilibrium on the whole periodic network, as the mean of three axes. The search aims at the lowest way in any direction, so D is often that of one channel, which repeats from cell to cell. Rates are from harmonic transition-state theory with quantum modes and no thermal expansion, times Skodje and Truhlar's tunnelling factor for a parabolic barrier. A prefactor is one saddle's rate divided by exp(−barrier/kT), so it includes the zero-point energy, which the barrier leaves out. Every method's rate has r²SCAN's prefactor, in which any other mode within 15 cm⁻¹ of zero counts as 15. The modes are the whole cell's, at the search's settings. A site's share of the time includes its vibrations' free energy, and a rate from the lowest site counts only for that site's share. Only the sites and saddles that matter most were converged at 540 eV, and have their own hybrids and modes. The rest keep the search's energies, moved as those moved on average, though a hybrid can reorder them by a few tenths of an eV. A linear fit of ours, of the hybrids' energies to interatomic distances, then picked any further minima of charge +1 that a hybrid might put under the lowest, and up to three of those were converged too. One was passed over if it lay in another relaxed film, or if its own or a neighbour's undoing showed a gain in r²SCAN, or by that fit one of over half its depth in a hybrid. No value is the fit's. It also picked saddles to converge, where their assumed heights made a hybrid's way across seem too low or too high. A step's free energy is never taken as lower than that of either end. Where unconverged minima more than halved D in that way, the weightiest were converged too. A missed hop would make D too low, and a missed deeper site too high. A real film also has rarer and deeper sites than one cell, and other defects that trap, so fewer defects should move more slowly there. A formation energy has the Fermi level at the same method's conduction edge, with the atoms at rest, counts O from ½O₂ and H from ½H₂, and has Kumagai and Oba's correction for a charge's images, as the mean over the cell's converged structures at that charge. The level is the Fermi level at which the lowest forms that were found at the two charges tie, wherever they lie in the cell. It's counted from that edge, so one in the gap is negative. D at the edge is for the Fermi level at the conduction edge, if the proton freely becomes the cell's lowest hydride or, where that was searched, its lowest hydroxyl beside two trapped electrons, which are assumed not to move. It counts H's own three modes in each. A hydride can in fact hop, which may raise it by several decades where the (+1/−1) level is in the gap, while a lower form at −1 would lower it. In, Ga and Zn count as bonded to O within 2.65, 2.35 and 2.5 Å, and to H within 2.45, 2.2 and 2.25. A bond to O is broken or made if it passes that by 0.15 Å on both sides. Each quantity is over those cells that have it.", "film's_making": "The film is modelled by 8 cubic, periodic and stoichiometric cells of 168 atoms, with no surface and no hydrogen of their own. A learned potential cooled each from a melt, at 10 K/ps from 1,900 to 700 K, at no pressure. r²SCAN relaxed the cells to zero pressure, though a cube keeps a shear stress of about 1 GPa, and aged them: it put a vacancy (neutral, and +2) or a proton at each O, or a hydride beside each metal atom, relaxed, undid that and relaxed again, and kept any form that was over 0.04 eV lower with no O–O or metal–metal bond. A wider search can still find lower ones. A sputtered or ALD film isn't made so, and its structure may differ.", "known_errors": {"sites": "In six cells of different compositions, r²SCAN's search for the proton went on with more starts at every O and about 70% more hops, which lowered the lowest site in one, by 0.06 eV. An anneal by a learned potential, of 32 ps at up to 900 K, then led to a deeper site in two, by 0.12 and 0.18 eV (9 and 15% of the long-range barrier), or in all six, by up to 0.5, if changes that span the cell count. None of those cells was of lowered density. Some of a site's depth in a hybrid may be a gain of the film's that r²SCAN lacks. The remaining tests were of defects at single sites in such films. Forms in five compositions were relaxed again in cells eight times as large, in r²SCAN at the lower cutoff and with no new search. Some bare vacancies then gave their electrons to the band, and fell by 0.4 to 1.5 eV (30% of r²SCAN's gap or more), so the small cell can hold forms that a film wouldn't. They were all three neutral ones whose filled level lay within 0.3 eV of the conduction edge, three of 13 from there to 0.7, and seven of nine at +1 within 0.6, but none of 13 deeper forms. With electrons kept at the defect, 39 levels moved by 0.05 eV (root mean square; 4% of that gap), and 81 formation energies by 0.06, but 20 others, in which more than five atoms move over 0.5 Å, by 0.18 (15%). At the same structures, 16 r²SCAN levels differed in VASP by 0.04 eV, and 40 formation energies by 0.07 (root mean squares; 3 and 5% of the gap). From each method's conduction edge, 29 levels lay on average 0.57 eV higher in r²SCAN than in the RPA with G₀W₀'s edge, and 0.40 higher in HSE06 (19 and 14% of G₀W₀'s gap). DD-PBE0's and HISS's differed from the RPA's by 2 and 5% of it (root mean squares), though their gaps are 17% wider. Those tests were made before the hydroxyl was searched at −1. With about twice the starts its energy stayed within 0.05 eV at 17 of 24 sites, fell at six, by up to 0.3 eV (about 25% of r²SCAN's gap), and rose at one, by 0.4. A site then also starts from the whole cell's other minima, which lowered about one in eight, by a median of 0.3 eV and up to 1.2. Others may be missed by as much. In cells eight times as large, 20 forms with two electrons trapped beside one H were relaxed again too. Five of the nine whose filled level lay over r²SCAN's conduction edge or within 0.3 eV of it gave them to the band, but none of 11 deeper ones. With their electrons kept, their levels moved by 0.05 eV (root mean square; 3% of r²SCAN's gap). With the hydroxyl, 13 r²SCAN levels differed in VASP by 0.02 eV (2% of the gap), and 11 lay on average 0.57 eV over the RPA's, HSE06's 0.36 over, DD-PBE0's 0.04 under and HISS's 0.06 over (19, 12, 1 and 2% of G₀W₀'s gap). The correction for images puts its whole charge at the H, which by a model of two point charges lowers its level by about 0.02 eV.", "diffusion": "In six cells of different compositions, r²SCAN's search went on with more starts at every O and about 70% more hops, but within its limits on which minima it pairs. That moved the barrier by at most 0.04 eV (3%), and D at 300 °C by at most 0.4 of a decade. An anneal by a learned potential, of 32 ps at up to 900 K, then led to a deeper site in two, by 0.12 and 0.18 eV (9 and 15% of the barrier, and about a decade in D), or in all six, by up to 0.5, if changes that span the cell count. In 14 cells the lowest site and the two weightiest saddles were converged again in a cell eight times as large, in r²SCAN at the lower cutoff and with no new search. The heights of 27 saddles moved by 0.12 eV (root mean square; 9% of the mean barrier), and by up to 0.3, while 1 didn't converge. None of those cells was of lowered density. Some of a site's depth in a hybrid may be a gain of the film's that r²SCAN lacks. The remaining tests were of single hops in such films. At the full cutoff and with opposite finite differences, 12 hops' r²SCAN prefactors moved by 0.08 of a decade (root mean square; 20%), but the harmonic approximation itself wasn't tested. At the same structures, 31 r²SCAN barriers differed in VASP by 0.05 eV (root mean square; 6%). Against the RPA at the same structures, 36 barriers of defects with H were on average 12% lower in r²SCAN, and 7 to 8% in HSE06 and DD-PBE0, while HISS's scattered by 12%. For 24 of bare vacancies, the root mean square difference was 5% in HSE06 and DD-PBE0, 10% in r²SCAN and 14% in HISS."}, "lab_check": {"sites": "We found no measured thermodynamic level or formation energy of this defect in an amorphous film, so those and their trends with composition are unchecked. r²SCAN and HSE06 make H a shallow donor in crystalline ZnO, In₂O₃ and β-Ga₂O₃, as H or muonium is observed to be, while DD-PBE0 and HISS put its (+1/−1) level 0.3 eV under β-Ga₂O₃'s conduction edge. In dense amorphous InGaZnO₄ each method makes the lowest H⁺ stabler than the lowest H⁻ up to the conduction edge, in all eight cells, and in HSE06 no neutral atom was stable at any of 58 sites, as measured carriers and muons imply. A hydroxyl beside two trapped electrons, which was searched after that check, is stabler than the cell's lowest H⁺ at the edge in one of them in DD-PBE0 and HISS, and in none in r²SCAN or HSE06. With no bar set, H⁻'s filled level there (at the 50 or so sites where it stood out from the valence band) was on average 27% shallower in HSE06 than a measured state that grows with H but may be OH's, and 3 to 6% deeper in HISS and DD-PBE0. Five of hydrogen's harmonic wavenumbers in crystalline ZnO and In₂O₃ were 5.3% from measured ones in r²SCAN (root mean square, with the stretches' anharmonicity taken out), which just misses our bar of 5%. HSE06's gap of amorphous InGaZnO₄ is 21% under measured ones, and DD-PBE0's and HISS's are 8 to 9% over.", "diffusion": "For H⁺ in crystalline In₂O₃, HSE06's diffusivity at 450 °C was 6 times the measured one, within our bar of 30 times, but its activation energy was 44% (0.21 eV) too high, which misses our bar of 25%. In amorphous InGaZnO₄, HSE06's diffusivity (a geometric mean of eight cells) was off from four measured ones by a factor of 12 (from the logarithms' root mean square), within the bar of 30, being about 12 times too low at 100 °C and 19 times too high at 400. Its activation energy was 54% (0.44 eV) over the slope through those four, which misses the bar of 25%, and the other methods' were 46 to 68% over. The search was widened after the first comparison, in which HSE06 had a factor of 14 and 61%. The four are from one study, by way of a later paper's figure, of films rich in H whose ratio we took to be 1:1:1, and don't lie on one line: deuterium's slope up to 200 °C is 0.89 eV, and H's from 300 °C is 1.29. In crystalline ZnO, where we set no bar as measured slopes disagree, HSE06's diffusivity at 300 °C was about 85 times two measured ones, which traps may lower. Models of films' anneals and transistors' drift that were built on like calculations have missed their tests against measurements."}, "density_g/cm³": 6.27, "cells": 8, "the level (+1/−1) between a cell's lowest forms, with H⁻ alone at −1, from the conduction edge, in eV": {"cells": 8, "mean": {"r²SCAN": 1.3, "HSE06": 1.15, "DD-PBE0": 0.81, "HISS": 0.78, "HSE06, relaxed": 1.11}, "standard_deviation": {"r²SCAN": 0.1, "HSE06": 0.1, "DD-PBE0": 0.1, "HISS": 0.11, "HSE06, relaxed": 0.1}, "least": {"r²SCAN": 1.12, "HSE06": 1.0, "DD-PBE0": 0.66, "HISS": 0.65, "HSE06, relaxed": 0.96}, "most": {"r²SCAN": 1.47, "HSE06": 1.3, "DD-PBE0": 0.95, "HISS": 0.96, "HSE06, relaxed": 1.26}}, "the level (+1/−1) between a cell's lowest forms, with the lower of H⁻ and a hydroxyl beside two trapped electrons, from the conduction edge, in eV": {"cells": 8, "mean": {"r²SCAN": 0.92, "HSE06": 0.74, "DD-PBE0": 0.42, "HISS": 0.46, "HSE06, relaxed": 0.69}, "standard_deviation": {"r²SCAN": 0.13, "HSE06": 0.12, "DD-PBE0": 0.13, "HISS": 0.16, "HSE06, relaxed": 0.11}, "least": {"r²SCAN": 0.73, "HSE06": 0.56, "DD-PBE0": 0.22, "HISS": 0.22, "HSE06, relaxed": 0.52}, "most": {"r²SCAN": 1.11, "HSE06": 0.93, "DD-PBE0": 0.62, "HISS": 0.66, "HSE06, relaxed": 0.86}, "note": "In 6 of those cells it rests on a trap that is shallow in r²SCAN, and half or more of such forms ionised in a larger cell."}, "a cell's lowest formation energy at charge +1, with the Fermi level at the conduction edge, in eV": {"cells": 8, "mean": {"r²SCAN": -1.48, "HSE06": -1.34, "DD-PBE0": -1.0, "HISS": -1.03, "HSE06, relaxed": -1.3}, "standard_deviation": {"r²SCAN": 0.12, "HSE06": 0.13, "DD-PBE0": 0.13, "HISS": 0.14, "HSE06, relaxed": 0.13}, "least": {"r²SCAN": -1.7, "HSE06": -1.56, "DD-PBE0": -1.23, "HISS": -1.24, "HSE06, relaxed": -1.53}, "most": {"r²SCAN": -1.34, "HSE06": -1.19, "DD-PBE0": -0.85, "HISS": -0.83, "HSE06, relaxed": -1.14}}, "a cell's lowest formation energy at charge −1 as H⁻, with the Fermi level at the conduction edge, in eV": {"cells": 8, "mean": {"r²SCAN": 1.12, "HSE06": 0.97, "DD-PBE0": 0.62, "HISS": 0.53, "HSE06, relaxed": 0.93}, "standard_deviation": {"r²SCAN": 0.13, "HSE06": 0.14, "DD-PBE0": 0.14, "HISS": 0.18, "HSE06, relaxed": 0.13}, "least": {"r²SCAN": 0.9, "HSE06": 0.81, "DD-PBE0": 0.46, "HISS": 0.25, "HSE06, relaxed": 0.76}, "most": {"r²SCAN": 1.3, "HSE06": 1.2, "DD-PBE0": 0.85, "HISS": 0.81, "HSE06, relaxed": 1.16}}, "the long-range barrier at charge +1, in eV": {"cells": 8, "mean": {"r²SCAN": 1.31, "HSE06": 1.32, "DD-PBE0": 1.33, "HISS": 1.36, "HSE06, relaxed": 1.32}, "standard_deviation": {"r²SCAN": 0.12, "HSE06": 0.12, "DD-PBE0": 0.12, "HISS": 0.1, "HSE06, relaxed": 0.13}, "least": {"r²SCAN": 1.17, "HSE06": 1.09, "DD-PBE0": 1.1, "HISS": 1.21, "HSE06, relaxed": 1.08}, "most": {"r²SCAN": 1.51, "HSE06": 1.49, "DD-PBE0": 1.49, "HISS": 1.54, "HSE06, relaxed": 1.49}}, "D's activation energy from 100 to 400 °C, in eV": {"cells": 8, "mean": {"r²SCAN": 1.23, "HSE06": 1.24, "DD-PBE0": 1.24, "HISS": 1.31, "HSE06, relaxed": 1.24}, "standard_deviation": {"r²SCAN": 0.12, "HSE06": 0.11, "DD-PBE0": 0.12, "HISS": 0.12, "HSE06, relaxed": 0.11}, "least": {"r²SCAN": 1.06, "HSE06": 1.04, "DD-PBE0": 1.03, "HISS": 1.09, "HSE06, relaxed": 1.05}, "most": {"r²SCAN": 1.44, "HSE06": 1.43, "DD-PBE0": 1.45, "HISS": 1.46, "HSE06, relaxed": 1.44}}, "the formation energy at charge +1 at the top of the lowest way of hops across a cell, with the Fermi level at the conduction edge, in eV": {"cells": 8, "mean": {"r²SCAN": -0.18, "HSE06": -0.01, "DD-PBE0": 0.32, "HISS": 0.33, "HSE06, relaxed": 0.03}, "standard_deviation": {"r²SCAN": 0.11, "HSE06": 0.13, "DD-PBE0": 0.13, "HISS": 0.14, "HSE06, relaxed": 0.13}, "least": {"r²SCAN": -0.39, "HSE06": -0.22, "DD-PBE0": 0.11, "HISS": 0.09, "HSE06, relaxed": -0.18}, "most": {"r²SCAN": -0.05, "HSE06": 0.16, "DD-PBE0": 0.5, "HISS": 0.5, "HSE06, relaxed": 0.21}}, "log10 of D, in cm²/s, at 100 °C": {"cells": 8, "mean": {"r²SCAN": -18.1, "HSE06": -18.0, "DD-PBE0": -18.1, "HISS": -18.8, "HSE06, relaxed": -18.0}, "standard_deviation": {"r²SCAN": 1.6, "HSE06": 1.2, "DD-PBE0": 1.3, "HISS": 1.4, "HSE06, relaxed": 1.3}}, "log10 of D, in cm²/s, at 200 °C": {"cells": 8, "mean": {"r²SCAN": -14.5, "HSE06": -14.5, "DD-PBE0": -14.6, "HISS": -15.1, "HSE06, relaxed": -14.5}, "standard_deviation": {"r²SCAN": 1.3, "HSE06": 1.0, "DD-PBE0": 1.0, "HISS": 1.1, "HSE06, relaxed": 1.0}}, "log10 of D, in cm²/s, at 300 °C": {"cells": 8, "mean": {"r²SCAN": -12.3, "HSE06": -12.2, "DD-PBE0": -12.3, "HISS": -12.6, "HSE06, relaxed": -12.2}, "standard_deviation": {"r²SCAN": 1.1, "HSE06": 0.8, "DD-PBE0": 0.8, "HISS": 0.9, "HSE06, relaxed": 0.8}}, "log10 of D, in cm²/s, at 400 °C": {"cells": 8, "mean": {"r²SCAN": -10.7, "HSE06": -10.6, "DD-PBE0": -10.6, "HISS": -10.9, "HSE06, relaxed": -10.5}, "standard_deviation": {"r²SCAN": 0.9, "HSE06": 0.7, "DD-PBE0": 0.7, "HISS": 0.8, "HSE06, relaxed": 0.7}}, "log10 of D at the edge, in cm²/s, at 100 °C": {"cells": 8, "mean": {"r²SCAN": -18.1, "HSE06": -18.0, "DD-PBE0": -18.1, "HISS": -18.8, "HSE06, relaxed": -18.0}, "standard_deviation": {"r²SCAN": 1.6, "HSE06": 1.2, "DD-PBE0": 1.3, "HISS": 1.4, "HSE06, relaxed": 1.3}}, "log10 of D at the edge, in cm²/s, at 200 °C": {"cells": 8, "mean": {"r²SCAN": -14.5, "HSE06": -14.5, "DD-PBE0": -14.6, "HISS": -15.1, "HSE06, relaxed": -14.5}, "standard_deviation": {"r²SCAN": 1.3, "HSE06": 1.0, "DD-PBE0": 1.0, "HISS": 1.1, "HSE06, relaxed": 1.0}}, "log10 of D at the edge, in cm²/s, at 300 °C": {"cells": 8, "mean": {"r²SCAN": -12.3, "HSE06": -12.2, "DD-PBE0": -12.3, "HISS": -12.6, "HSE06, relaxed": -12.2}, "standard_deviation": {"r²SCAN": 1.1, "HSE06": 0.8, "DD-PBE0": 0.8, "HISS": 0.9, "HSE06, relaxed": 0.8}}, "log10 of D at the edge, in cm²/s, at 400 °C": {"cells": 8, "mean": {"r²SCAN": -10.7, "HSE06": -10.6, "DD-PBE0": -10.6, "HISS": -10.9, "HSE06, relaxed": -10.5}, "standard_deviation": {"r²SCAN": 0.9, "HSE06": 0.7, "DD-PBE0": 0.7, "HISS": 0.8, "HSE06, relaxed": 0.7}}, "r²SCAN's_energy_at_charge_+1,_over_its_cell's_mean,_by_the_metals_about_the_O_eV": {"InZn2": "-0.40, with a standard deviation of 0.28 over 8 sites", "In2Zn": "-0.36, with a standard deviation of 0.23 over 35 sites", "In3": "-0.26, with a standard deviation of 0.29 over 81 sites", "InGaZn": "-0.19, with a standard deviation of 0.28 over 40 sites", "InZn3": "-0.13, with a standard deviation of 0.39 over 9 sites", "In2Zn2": "-0.08, with a standard deviation of 0.31 over 48 sites", "InGa2": "-0.07, with a standard deviation of 0.41 over 34 sites", "In2Ga": "-0.05, with a standard deviation of 0.31 over 106 sites", "In3Zn": "0.03, with a standard deviation of 0.33 over 99 sites", "InGaZn2": "0.11, with a standard deviation of 0.24 over 21 sites", "In4": "0.12, with a standard deviation of 0.39 over 90 sites", "In2GaZn": "0.12, with a standard deviation of 0.40 over 67 sites", "InGa2Zn": "0.21, with a standard deviation of 0.30 over 10 sites", "In3Ga": "0.29, with a standard deviation of 0.39 over 78 sites", "In2Ga2": "0.32, with a standard deviation of 0.40 over 23 sites"}}